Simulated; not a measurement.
{"what": "The passage of one Re atom through graphene with a divacancy whose 4 rim atoms are replaced by N and O in turn.", "series": ["Metals through graphene with a divacancy whose 4 rim atoms are replaced by N and O in turn (the metal changes)", "Re through openings in graphene (the opening changes)"], "method": "Plane-wave PAW DFT in our DFT code, with a smooth cutoff about 540 eV, Gaussian smearing of 0.05 eV, a dipole correction and a search for lower electronic states at each minimum and top. Structures, and every value that names no other method, are from r²SCAN+rVV10 on a shifted 2×2 k-mesh, at its own lattice constant. The values of HSE06+rVV10, rev-vdW-DF2, RPBE are single points at those structures, and not their own minima or saddles. HSE06's rVV10 has our DFT code's own fitted damping. RPBE has no dispersion. Each value under energies includes the change that r²SCAN+rVV10 gave on a shifted 4×4 k-mesh. The periodic cell is neutral, with one guest, and the sheet free-standing, with no substrate, metal film or field. Energies are static, with no zero-point or thermal terms, and with collinear spin and no spin–orbit coupling.", "search": "The learned potential PET-MAD-S 1.6 proposed the structures: it dropped the atom on up to ten spots of each face (or of one, where they're alike) and put it at 16 random places in the sheet, all within 2.5 Å of the defect's middle, and relaxed 15 ways through, of which 2 had their minima relaxed in DFT. The minima and tops given here were then relaxed in r²SCAN+rVV10, with every atom free and the cell fixed, the tops by a climbing elastic band. The atom was also dropped into the widest channel, and straight over the potential's best landing, in r²SCAN+rVV10 itself. The path is the lowest over all those hops, which may be joined through copies by symmetry. Hops that looked far lower than the highest weren't climbed. No path was tried on which the atom stays behind in place of one of the sheet's, so a lower route may exist. The landings and the path were chosen on the coarser k-mesh. In choosing the deepest minimum, one more within 0.15 eV of the lowest was also compared on the finer one.", "lab_check": "The barriers are unchecked, as we found no measured one for a metal's passage through a known opening. Against related measurements, mostly on supported sheets or bulk crystals, r²SCAN+rVV10 missed two of our marks. Taking a top under the free atom's energy plus 0.3 eV as passable, it gave 4 of 5 reported outcomes (3 of them inferred with DFT's help), but not the only one that was blocked, Au at bilayer silica. For K on graphene it gave a binding 46% (0.46 eV) stronger, and a height just over 7% lower, than those on graphite, against marks of 25% and 7%. It met our marks on 6 bond lengths in graphene's holes (1.2% off on average; 4 are EXAFS fits of N-doped carbon powders) and on adatoms' sites and magnetism (5 of 6 right, but not Co's site).", "known_errors": "The search can miss a lower path or minimum. A second one, with other random starts and twice the effort, moved 5 of 58 random cases' barriers by over 0.1 eV: one down by 0.4 eV (53%), and four up by 8 to 14%. Another learned potential led DFT to a barrier over 0.1 eV lower in 2 of 27 (by 4 to 5%), and to such a deeper minimum in 1 of 28 (by 7% of its binding). Cells about twice as large moved 10 barriers by 0.05 eV on average (1.5% of their mean, but 45% of the smallest), and their binding energies by up to 7%, though the cases that depend most on the k-mesh weren't among them. In 4 cases VASP, on the same structures, differed by up to 0.02 eV in the barrier (at most 8%) and up to 0.13 eV in the binding energy (29% of that one).", "definitions": "A minimum counts if the guest has pulled none of the sheet's atoms from its place and lies within 3.3 Å of the defect's axis, or else only where no other was found. A landing is the lowest such one that an atom dropped from that side relaxed into, which can lie within the sheet, or at which the proposed paths stopped at over 0.5 Å from the middle on that side, if the way from there has the same top. A barrier is the path's top over that landing, so it leaves out the energy to get away again afterwards. The binding energy is the free atom's and the empty sheet's, less that of the deepest minimum that counts, which needn't lie on the path. A height is over the sheet's middle plane, as that lies about the atom. The solid metal is hcp Re.", "empty_sheet": {"cell": "C66O2N2", "unstrained_lattice_constant_A": 2.455, "faces_are_alike": true, "widest_straight_channel_radius_to_the_nuclei_A": 1.89, "buckling_A": 0.01, "cell_moment_muB": {"r²SCAN+rVV10": 0.0, "HSE06+rVV10": 0.0, "rev-vdW-DF2": 0.0, "RPBE": 0.0}, "work_function_of_the_upper_face_eV": 4.34, "about": "This is the lowest form that was found from starts near the plain cut. One whose atoms have hopped to other sites could be lower.", "largest_move_as_the_opening_relaxed_A": 0.11}, "free_atom_moment_muB": {"r²SCAN+rVV10": 5.0, "HSE06+rVV10": 5.0, "rev-vdW-DF2": 5.0, "RPBE": 5.0}, "outcome": "From above the atom relaxes as far as it does from below, so no barrier was found on the way in. What holds it back is the depth of its minimum. In r²SCAN+rVV10 the opening holds the atom 4.2 eV more tightly than the perfect sheet does, so getting away costs more than passing. In its deepest minimum the guest has opened a bond of the sheet, and pushed one O 2.2 Å from its site. That minimum still counts, as each atom keeps at least half of its bonds.", "energies": {"barrier_from_above_eV": {"r²SCAN+rVV10": 0.0}, "binding_energy_eV": {"r²SCAN+rVV10": 4.35, "HSE06+rVV10": 3.92, "rev-vdW-DF2": 4.24, "RPBE": 3.38}, "deepest_minimum_over_the_solid_metal_eV": {"r²SCAN+rVV10": 3.61}, "deepest_minimum_over_an_adatom_on_the_perfect_sheet_eV": {"r²SCAN+rVV10": -4.19, "HSE06+rVV10": -3.91, "rev-vdW-DF2": -4.19, "RPBE": -3.93}}, "agreement": {"binding_energy": "The 4 functionals span 0.97 eV (22% of r²SCAN+rVV10's value), and agree on the sign."}, "landing_from_above": {"height_A": -0.28, "nearest_neighbours_A": {"O": [1.94], "C": [2.0, 2.05], "N": [2.06]}, "guest_hirshfeld_moment_muB": 2.28, "guest_bader_charge_e": 1.51, "sheet_bonds_opened": ["C–O from 1.37 to 2.82 Å"], "largest_move_of_a_sheet_atom_A": 2.21, "cell_moment_muB": {"r²SCAN+rVV10": 3.0, "HSE06+rVV10": 3.0, "rev-vdW-DF2": 2.97, "RPBE": 3.0}, "work_function_of_the_upper_face_eV": 4.15}, "lower_minimum_with_an_atom_of_the_sheet_out_of_its_place": {"under_the_deepest_that_counts_eV": 2.0, "height_A": 0.35, "from_the_axis_A": 1.13, "nearest_neighbours_A": {"O": [1.68], "C": [1.99, 2.05], "N": [2.12]}, "sheet_bonds_opened": ["C–O from 1.37 to 2.96 Å", "C–O from 1.37 to 3.07 Å"]}, "structures": {"about": "Cartesian positions in Å, from r²SCAN+rVV10, of the guest and of 24 of the sheet's atoms about its way.", "cell": [[14.728, 0.0, 0.0], [-7.364, 12.755, 0.0], [0.0, 0.0, 14.0]], "empty": ["C -1.78 2.49 0.00", "O -0.57 1.84 0.00", "C 1.82 -3.90 0.00", "O 0.57 -1.84 0.00", "C 1.78 -2.49 0.00", "N 1.84 0.41 0.00", "C 2.99 -0.27 0.00", "C 0.62 2.51 0.00", "C 1.84 1.75 0.00", "C 0.63 3.90 0.00", "C 2.97 -1.73 0.00", "C 4.23 -2.45 0.00", "C 4.28 0.38 0.00", "C 3.06 2.50 0.00", "C 4.29 1.79 0.00", "C -4.28 -0.38 0.00", "C -3.06 -2.50 0.00", "C -2.99 0.27 0.00", "N -1.84 -0.41 0.00", "C -2.97 1.73 0.00", "C -0.63 -3.90 0.00", "C 0.61 -4.62 0.00", "C -1.84 -1.75 0.00", "C -0.62 -2.51 0.00"], "landing_from_above": ["Re 0.52 -0.98 -0.70", "C -1.78 2.49 -0.05", "O -0.57 1.82 -0.01", "C 1.84 -3.81 -0.23", "O -0.29 -2.15 -2.02", "C 1.88 -2.37 -0.23", "N 1.89 0.35 0.09", "C 3.12 -0.30 0.15", "C 0.64 2.49 0.08", "C 1.85 1.74 0.13", "C 0.64 3.89 0.12", "C 3.12 -1.72 0.05", "C 4.32 -2.45 0.14", "C 4.33 0.38 0.23", "C 3.08 2.48 0.18", "C 4.33 1.80 0.21", "C -4.27 -0.37 0.00", "C -3.14 -2.51 -0.08", "C -3.01 0.29 -0.18", "N -1.90 -0.47 -0.45", "C -2.97 1.74 -0.10", "C -0.65 -3.93 -0.38", "C 0.60 -4.56 -0.29", "C -2.01 -1.80 -0.42", "C -0.81 -2.54 -0.80"]}, "run_times": ["relaxation with r²SCAN+rVV10 in our DFT code (2 atoms): 4 s on 8 vCPUs (AMD EPYC).", "starting structures, relaxed by the learned potential PET-MAD-S 1.6 (70 atoms): 54 s on 4 vCPUs (AMD EPYC).", "r²SCAN+rVV10 relaxations in our DFT code, with searches for lower electronic states, 13 runs (70 to 71 atoms): 152 to 1,685 s each on 16 vCPUs (AMD EPYC, Intel Xeon).", "a search for resting places and paths, by the learned potential PET-MAD-S 1.6 (71 atoms): 1,226 s on 8 vCPUs (AMD EPYC).", "single points in our DFT code, with searches for lower electronic states, by r²SCAN+rVV10, rev-vdW-DF2, RPBE, 4 runs (1 to 71 atoms): 138 to 383 s each on 16 vCPUs (AMD EPYC, Intel Xeon, Intel Xeon 6975P-C).", "HSE06+rVV10 single point in our DFT code, started from r²SCAN+rVV10's, with searches for lower electronic states, 2 runs (1 to 71 atoms): 16 to 32 s each on one H100.", "HSE06+rVV10 single point in our DFT code, started from r²SCAN+rVV10's, with searches for lower electronic states (70 atoms): 43 s on one H200.", "r²SCAN+rVV10 relaxation of the solid metal in our DFT code (2 atoms): 21 s on 8 vCPUs (AMD EPYC 9755)."]}